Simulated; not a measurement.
{"formula": "MgF2", "space_group": "P4_2/mnm", "property": "a dopant's or impurity's charge states, levels and formation energy", "of": {"defect": "interstitial O"}, "series": ["Guests between the atoms in MgF2 (P4_2/mnm)", "O between the atoms in different crystals"], "results": {"r²SCAN": {"method": {"name": "r²SCAN supercell at one k-point, searched from several starting structures in PBEsol, corrected for its size, and set against HSE06's band edges", "program": "VASP 6.6.1 for the supercells and the alignment of the band edges, and our DFT code for the host's permittivities, gap in HSE06 and competing phases, with our own scripts for the search, the relaxations and the size correction", "known_error": "As it's run here, against 10 measured levels of interstitials (all in Si or Ge), this method was 0.08 eV off on average, or 7% of the gap (18% at worst), where guessing mid-gap is 27% off. Any that it didn't find in the gap (2) count as at its edge. That passed our mark. The tests of the method as it's run here weren't blind: the calculation, and our rules for which values count, were refined after results on those cases had been seen, though nothing was fitted to them. Formation energies were checked only for 8 interstitial 3d metals in Si, and were 0.43 eV (16%) from measured ones on average, and mostly too low.", "formation_energies": "They are VASP's, all raised by 0.10 eV, which is our DFT code's difference from it on single points at a charge of −1, each with its own elements. That is because VASP's PAW files here are lighter."}, "values": {"host_band_gap_in_HSE06_eV": 9.47, "stable_charges": [2, 1, 0, -1, -2], "transition_levels": [{"charges": "+2/+1", "above_valence_band_eV": 0.17, "below_conduction_band_eV": 9.3}, {"charges": "+1/0", "above_valence_band_eV": 1.61, "below_conduction_band_eV": 7.85}, {"charges": "0/-1", "above_valence_band_eV": 4.67, "below_conduction_band_eV": 4.8}, {"charges": "-1/-2", "above_valence_band_eV": 5.83, "below_conduction_band_eV": 3.63}], "formation_energy_with_fermi_level_at_valence_band_top_eV": {"+2": 2.96, "+1": 3.12, "0": 4.74, "-1": 9.41, "-2": 15.24}, "formation_energy_with_fermi_level_in_mid_gap_eV": 4.68, "growth_for_these_energies": {"favours_the_defect": "most", "chemical_potentials_from_elements_at_0_K_eV": {"O": -1.1}, "in_equilibrium_with": ["O₂ gas at 1000 K and 1 bar"]}, "unpaired_electrons": {"+2": 2, "+1": 1, "0": 0, "-1": 1, "-2": 0}, "capture_of_a_carrier": {"charge_before": 0, "captures": "electron", "zero_phonon_line_eV": 4.8, "relaxation_energy_eV": 4.53, "mean_phonon_energy_meV": null, "huang_rhys_factor": null, "classical_barrier_to_nonradiative_capture_eV": 0.0, "emission_peak_if_radiative_eV": null, "emission_width_at_300_K_eV": null}}, "bader_charges": {"method": "Bader's partition of r²SCAN's density in our DFT code, on VASP's structures and spins, in units of e. They are usually much smaller than formal charges.", "by_the_cell's_charge": {"+2": {"guest": 0.28, "nearest_neighbours": [{"element": "F", "count": 2, "mean_charge": -0.51, "in_the_perfect_crystal": -0.9}]}, "+1": {"guest": -0.01, "nearest_neighbours": [{"element": "F", "count": 1, "mean_charge": -0.27, "in_the_perfect_crystal": -0.9}]}, "0": {"guest": -0.63, "nearest_neighbours": [{"element": "F", "count": 1, "mean_charge": -0.31, "in_the_perfect_crystal": -0.9}]}, "−1": {"guest": -1.0, "nearest_neighbours": [{"element": "Mg", "count": 3, "mean_charge": 1.79, "in_the_perfect_crystal": 1.8}, {"element": "F", "count": 1, "mean_charge": -0.78, "in_the_perfect_crystal": -0.9}]}, "−2": {"guest": -1.67, "nearest_neighbours": [{"element": "Mg", "count": 3, "mean_charge": 1.78, "in_the_perfect_crystal": 1.8}]}}}, "second_code": {"method": "Our DFT code repeated the stable states in r²SCAN as single points on VASP's structures and spins, with its own PAW files and its own energies of the elements. It then searched each for a lower electronic state, with the spin free and the atoms held. The structures, the band edges, any change in a larger supercell and any hydrogen-like estimate are taken from the first calculation, so those aren't checked.", "levels_above_valence_band": {"(+2/+1)": {"VASP_eV": 0.17, "dft_eV": 0.17, "difference_as_percent_of_the_gap": 0.0}, "(+1/0)": {"VASP_eV": 1.61, "dft_eV": 1.65, "difference_as_percent_of_the_gap": 0.4}, "(0/−1)": {"VASP_eV": 4.67, "dft_eV": 4.71, "difference_as_percent_of_the_gap": 0.3}, "(−1/−2)": {"VASP_eV": 5.83, "dft_eV": 5.78, "difference_as_percent_of_the_gap": -0.6}}, "formation_energy_from_the_elements_in_mid_gap": {"VASP_eV": 3.48, "dft_eV": 3.58, "difference_as_percent": 2.8}, "search_by_charge": {"+2": "It found no state more than 0.05 eV lower.", "+1": "It found no state more than 0.05 eV lower.", "0": "It found no state more than 0.05 eV lower.", "−1": "It found no state more than 0.05 eV lower.", "−2": "It found no state more than 0.05 eV lower."}}, "g0w0": {"method": "Our DFT code ran G₀W₀ from r²SCAN, without spin–orbit coupling, on the host's own cell, with a k-mesh of 5×3×3, and on the defect's closed shells, with the supercell's 78 sites and one k-point. A closed shell's quasiparticle gives the level with the atoms held, and our own code corrects that for the cell's size, taking its charge as a point. VASP's energy of the relaxation that follows is added where an electron leaves, and subtracted where one arrives. A level that takes several electrons at once is the mean of its steps. These levels weren't converged in the cell's size or checked against measurements, and a d or f level can depend strongly on the functional from which G₀W₀ starts.", "host's_gap_eV": 12.54, "levels": {"(+1/0)": {"r²SCAN's_level_as_percent_of_HSE06's_gap": 17, "G₀W₀'s_level_above_its_valence_band_eV": 2.33, "as_percent_of_its_gap": 19, "steps": [{"from_charge": 0, "to_charge": 1, "G₀W₀'s_level_with_the_atoms_held_eV": 1.16, "r²SCAN's_relaxation_energy_eV": 1.16}]}, "(0/−1)": {"r²SCAN's_level_as_percent_of_HSE06's_gap": 49, "G₀W₀'s_level_above_its_valence_band_eV": 6.52, "as_percent_of_its_gap": 52, "steps": [{"from_charge": 0, "to_charge": -1, "G₀W₀'s_level_with_the_atoms_held_eV": 11.05, "r²SCAN's_relaxation_energy_eV": 4.53}]}, "(−1/−2)": {"r²SCAN's_level_as_percent_of_HSE06's_gap": 62, "G₀W₀'s_level_above_its_valence_band_eV": 8.03, "as_percent_of_its_gap": 64, "steps": [{"from_charge": -2, "to_charge": -1, "G₀W₀'s_level_with_the_atoms_held_eV": 6.15, "r²SCAN's_relaxation_energy_eV": 1.88}]}}}}, "HSE06": {"method": {"name": "HSE06 supercell at one k-point, with the atoms relaxed from where r²SCAN left them after a search in PBEsol, and also from where the other hybrid did, and corrected for its size", "program": "Our DFT code, after the semilocal runs in VASP 6.6.1, with our own scripts for the search, the relaxations and the size correction", "known_error": "As it's run here, against 9 measured levels of interstitials (all in Si or Ge), this method was 0.13 eV off on average, or 12% of the gap (28% at worst), where guessing mid-gap is 26% off. Any that it didn't find in the gap (2) count as at its edge. That missed our pass mark, since it lacked over a fifth of the levels. It gave no value for 1 more. The tests of the method as it's run here weren't blind: the calculation, and our rules for which values count, were refined after results on those cases had been seen, though nothing was fitted to them."}, "values": {"host_band_gap_eV": 9.47, "stable_charges": [1, 0, -1, -2], "transition_levels": [{"charges": "+1/0", "above_valence_band_eV": 1.55, "below_conduction_band_eV": 7.91}, {"charges": "0/-1", "above_valence_band_eV": 4.89, "below_conduction_band_eV": 4.58}, {"charges": "-1/-2", "above_valence_band_eV": 5.79, "below_conduction_band_eV": 3.68}], "capture_of_a_carrier": {"charge_before": -1, "captures": "hole", "zero_phonon_line_eV": 4.89, "relaxation_energy_eV": 3.77, "mean_phonon_energy_meV": 44, "huang_rhys_factor": 86.5, "classical_barrier_to_nonradiative_capture_eV": 0.08, "emission_peak_if_radiative_eV": null, "emission_width_at_300_K_eV": null}}}, "DD-RSH-CAM": {"method": {"name": "DD-RSH-CAM supercell at one k-point, with the atoms relaxed from where r²SCAN left them after a search in PBEsol, and also from where the other hybrid did, and corrected for its size", "program": "Our DFT code, after the semilocal runs in VASP 6.6.1, with our own scripts for the search, the relaxations and the size correction", "known_error": "As it's run here, against 9 measured levels of interstitials (all in Si or Ge), this method was 0.23 eV off on average, or 20% of the gap (54% at worst), and mostly too high, where guessing mid-gap is 26% off. Any that it didn't find in the gap (2) count as at its edge. That missed our pass mark, since it lacked over a fifth of the levels. It gave no value for 1 more. The tests of the method as it's run here weren't blind: the calculation, and our rules for which values count, were refined after results on those cases had been seen, though nothing was fitted to them."}, "values": {"host_band_gap_eV": 14.21, "stable_charges": [2, 1, 0, -1, -2], "transition_levels": [{"charges": "+2/+1", "above_valence_band_eV": 1.86, "below_conduction_band_eV": 12.35}, {"charges": "+1/0", "above_valence_band_eV": 5.03, "below_conduction_band_eV": 9.19}, {"charges": "0/-1", "above_valence_band_eV": 7.92, "below_conduction_band_eV": 6.3}, {"charges": "-1/-2", "above_valence_band_eV": 9.54, "below_conduction_band_eV": 4.67}], "capture_of_a_carrier": {"charge_before": -1, "captures": "hole", "zero_phonon_line_eV": 7.92, "relaxation_energy_eV": 4.66, "mean_phonon_energy_meV": 45, "huang_rhys_factor": 103.4, "classical_barrier_to_nonradiative_capture_eV": 0.57, "emission_peak_if_radiative_eV": 3.26, "emission_width_at_300_K_eV": 1.29}}}}, "agreement": "The functionals r²SCAN, HSE06 and DD-RSH-CAM agree that this defect can turn positive (a donor level) or negative (an acceptor level), but not on its charges: in r²SCAN and DD-RSH-CAM it is stable at a charge of +2, +1, 0, −1 and −2; in HSE06 at +1, 0, −1 and −2. A level counts here however deep it is, and needn't dope the crystal. Of the levels that can be compared, (+1/0) differs most: r²SCAN, HSE06 and DD-RSH-CAM put it 17%, 16% and 35% of the way up their gaps, and differ by 19% of the gap. These results aren't independent: the hybrids start from r²SCAN's structures and spins, or from each other's, and try no other charge, and r²SCAN takes HSE06's band edges. At a charge of +2 the two hybrids ended in different structures. Each tried the other's only where its notes say so, and no value of r²SCAN's comes from either.", "formation_energy_from_the_elements_in_mid_gap": {"about": "The guest comes from its element at 0 K, and any atom that it replaces returns to its own, so no compound limits their chemical potentials. The Fermi level is in the middle of HSE06's gap, and each method has its own lowest charge there. The elements have r²SCAN's structures and magnetic orders in each method, but for weak moments and moves worth under 0.05 eV, and any change that r²SCAN found in a larger supercell is added in each. Unless it's noted otherwise, the r²SCAN and rev-vdW-DF2 values are VASP's, shifted by our DFT code's difference from it on single points in r²SCAN. The HSE06 value comes from the same code and supercells as its levels, with no dispersion forces. The rev-vdW-DF2 value comes from single points in VASP on r²SCAN's structures and spins, at each charge within 0.5 eV of the lowest in r²SCAN. HSE06's and rev-vdW-DF2's formation energies haven't been checked against measurements. The charge in mid-gap is −1 in r²SCAN, 0 in HSE06, 0 in rev-vdW-DF2.", "r²SCAN": {"program": "VASP, shifted towards our DFT code", "charge": -1, "energy_eV": 3.58}, "HSE06": {"program": "our DFT code", "charge": 0, "energy_eV": 3.8, "by_charge_with_fermi_level_at_valence_band_top_eV": {"+1": 2.24, "0": 3.8, "−1": 8.68, "−2": 14.47}}, "rev-vdW-DF2": {"program": "VASP, shifted towards our DFT code", "charge": 0, "energy_eV": 3.48}, "agreement": {"on_the_sign": "they agree", "spread_eV": 0.32, "spread_as_percent_of_the_mean_size": 9}}, "explaining_quantities": {"about": "These are for the first supercell, and the charges that came out stable, except those whose energy is only an estimate. Each functional relaxes from the last one's structure, and stops once it's predicted to gain under 8 meV more (16 in r²SCAN, after its first step), so distances may be a few hundredths of an Å off its own minimum, or still the last one's. One k-point can split bonds that should be equal, by as much as 6% for a soft centre in a narrow gap, and so a splitting of that size doesn't show a real distortion. A guest's move off its site may be false too. Orbitals are Kohn–Sham ones at the supercell's one k-point, which misses the band edges, and count from that functional's own valence-band top with no correction for the cell's charge, so they aren't transition levels. The nearest atoms needn't all be bonded.", "host_band_edges_on_r²SCAN's_structure_with_the_mean_potentials_aligned": {"r²SCAN": {"valence_band_top_eV": 0.0, "conduction_band_bottom_eV": 8.05}, "HSE06": {"valence_band_top_eV": -1.13, "conduction_band_bottom_eV": 8.34}}, "host_static_permittivity_in_r²SCAN_principal_values": [4.6, 5.4, 5.4], "r²SCAN": {"moments_and_shares": "within VASP's atomic spheres", "by_charge": {"+2": {"no_atom_moved_in_this_functional": true, "nearest_atoms_Å": {"F": [1.69, 1.71, 2.2, 2.2]}, "largest_move_of_a_host_atom_Å": 0.27, "the_cell's_moment_μB": 2, "moment_on_the_guest_μB": 1.12, "highest_filled_orbital": {"eV": -0.23, "percent_on_the_guest": 0}, "lowest_empty_orbital": {"eV": 0.44, "percent_on_the_guest": 55}}, "+1": {"no_atom_moved_in_this_functional": true, "nearest_atoms_Å": {"F": [1.46, 2.12, 2.23], "Mg": [2.08]}, "largest_move_of_a_host_atom_Å": 0.54, "the_cell's_moment_μB": 1, "moment_on_the_guest_μB": 0.63, "highest_filled_orbital": {"eV": -0.17, "percent_on_the_guest": 0}, "lowest_empty_orbital": {"eV": 1.19, "percent_on_the_guest": 66}}, "0": {"no_atom_moved_in_this_functional": true, "nearest_atoms_Å": {"F": [1.48], "Mg": [2.08, 2.09, 2.09]}, "largest_move_of_a_host_atom_Å": 1.31, "the_cell's_moment_μB": 0, "highest_filled_orbital": {"eV": 0.8, "percent_on_the_guest": 55}, "lowest_empty_orbital": {"eV": 5.48, "percent_on_the_guest": 55}}, "-1": {"no_atom_moved_in_this_functional": true, "nearest_atoms_Å": {"Mg": [1.99, 2.02, 2.02], "F": [2.01]}, "largest_move_of_a_host_atom_Å": 1.41, "the_cell's_moment_μB": 1, "moment_on_the_guest_μB": 0.67, "highest_filled_orbital": {"eV": 2.06, "percent_on_the_guest": 48}, "lowest_empty_orbital": {"eV": 5.32, "percent_on_the_guest": 72}}, "-2": {"no_atom_moved_in_this_functional": true, "nearest_atoms_Å": {"Mg": [1.88, 1.89, 1.9], "F": [2.69]}, "largest_move_of_a_host_atom_Å": 3.21, "the_cell's_moment_μB": 0, "highest_filled_orbital": {"eV": 3.92, "percent_on_the_guest": 91}, "lowest_empty_orbital": {"eV": 8.79, "percent_on_the_guest": 1}}}}, "HSE06": {"moments_and_shares": "Hirshfeld's and Voronoi's, in our DFT code", "by_charge": {"+1": {"nearest_atoms_Å": {"F": [1.37, 2.22, 2.27], "Mg": [2.13]}, "largest_move_of_a_host_atom_Å": 0.52, "the_cell's_moment_μB": 1, "moment_on_the_guest_μB": 0.75, "highest_filled_orbital": {"eV": -0.16, "percent_on_the_guest": 1}, "lowest_empty_orbital": {"eV": 3.06, "percent_on_the_guest": 72}}, "0": {"nearest_atoms_Å": {"F": [1.44], "Mg": [2.09, 2.09, 2.1]}, "largest_move_of_a_host_atom_Å": 1.27, "the_cell's_moment_μB": 0, "highest_filled_orbital": {"eV": 0.98, "percent_on_the_guest": 59}, "lowest_empty_orbital": {"eV": 8.18, "percent_on_the_guest": 54}}, "-1": {"nearest_atoms_Å": {"Mg": [2.0, 2.03, 2.04], "F": [2.02]}, "largest_move_of_a_host_atom_Å": 1.39, "the_cell's_moment_μB": 1, "moment_on_the_guest_μB": 0.78, "highest_filled_orbital": {"eV": 2.25, "percent_on_the_guest": 72}, "lowest_empty_orbital": {"eV": 7.16, "percent_on_the_guest": 73}}, "-2": {"nearest_atoms_Å": {"Mg": [1.88, 1.89, 1.89], "F": [2.68]}, "largest_move_of_a_host_atom_Å": 3.21, "the_cell's_moment_μB": 0, "highest_filled_orbital": {"eV": 4.11, "percent_on_the_guest": 87}, "lowest_empty_orbital": {"eV": 10.21, "percent_on_the_guest": 1}}}}, "DD-RSH-CAM": {"moments_and_shares": "Hirshfeld's and Voronoi's, in our DFT code", "by_charge": {"+2": {"nearest_atoms_Å": {"F": [1.79, 2.06, 2.17, 2.18, 2.2, 2.2]}, "largest_move_of_a_host_atom_Å": 0.45, "the_cell's_moment_μB": 2, "moment_on_the_guest_μB": 2.19, "highest_filled_orbital": {"eV": -0.22, "percent_on_the_guest": 0}, "lowest_empty_orbital": {"eV": 7.59, "percent_on_the_guest": 7}}, "+1": {"nearest_atoms_Å": {"F": [1.32, 2.25, 2.36], "Mg": [2.13]}, "largest_move_of_a_host_atom_Å": 0.52, "the_cell's_moment_μB": 1, "moment_on_the_guest_μB": 0.85, "highest_filled_orbital": {"eV": -0.16, "percent_on_the_guest": 0}, "lowest_empty_orbital": {"eV": 9.2, "percent_on_the_guest": 79}}, "0": {"nearest_atoms_Å": {"F": [1.38], "Mg": [2.08, 2.08, 2.11]}, "largest_move_of_a_host_atom_Å": 1.24, "the_cell's_moment_μB": 0, "highest_filled_orbital": {"eV": 1.4, "percent_on_the_guest": 63}, "lowest_empty_orbital": {"eV": 14.8, "percent_on_the_guest": 12}}, "-1": {"nearest_atoms_Å": {"Mg": [1.99, 2.08, 2.09], "F": [2.03]}, "largest_move_of_a_host_atom_Å": 1.38, "the_cell's_moment_μB": 1, "moment_on_the_guest_μB": 0.87, "highest_filled_orbital": {"eV": 2.92, "percent_on_the_guest": 79}, "lowest_empty_orbital": {"eV": 13.36, "percent_on_the_guest": 74}}, "-2": {"nearest_atoms_Å": {"Mg": [1.87, 1.87, 1.88], "F": [2.66]}, "largest_move_of_a_host_atom_Å": 3.22, "the_cell's_moment_μB": 0, "highest_filled_orbital": {"eV": 5.0, "percent_on_the_guest": 88}, "lowest_empty_orbital": {"eV": 14.98, "percent_on_the_guest": 1}}}}}, "structure": {"host": {"relaxed_in": "r²SCAN", "relaxed_by": "our DFT code", "cell": {"a": 4.619, "c": 3.045}, "sites": [["Mg", "2a", 0, 0, 0], ["F", "4f", 0.303, 0.303, 0]], "starting_structure": "a measured one from the Crystallography Open Database"}, "defect_in_r²SCAN": {"supercell_vectors_Å": [[9.239, 0.0, -3.045], [0.0, 4.619, -9.134], [4.619, 9.239, 0.0]], "the_16_nearest_atoms_from_the_guest_by_charge_Å": {"+2": [["F", 0.97, -1.39, -0.01], ["F", -0.97, 1.41, 0.0], ["F", -1.39, -0.91, 1.44], ["F", 1.39, 0.93, 1.43], ["F", -1.4, -0.91, -1.45], ["F", 1.39, 0.92, -1.46], ["Mg", 2.57, 0.07, -0.02], ["Mg", -2.58, -0.04, 0.0], ["Mg", -0.05, -2.45, 1.59], ["Mg", 0.05, 2.45, 1.6], ["Mg", -0.06, -2.43, -1.62], ["Mg", 0.04, 2.45, -1.6], ["F", -0.9, -3.18, -0.01], ["F", 0.9, 3.2, -0.01], ["F", 0.87, -1.39, 2.98], ["F", -0.88, 1.41, 2.99]], "+1": [["F", 0.96, -0.66, 0.88], ["Mg", -0.48, -1.63, -1.19], ["F", -1.85, -0.13, -1.02], ["F", 1.06, 1.73, -0.94], ["Mg", 2.22, 1.04, 0.57], ["F", -1.2, -2.32, 0.52], ["F", 0.54, -0.57, -2.55], ["F", -1.3, 2.27, 0.52], ["F", -1.73, -0.09, 2.04], ["Mg", -0.48, -1.6, 2.2], ["F", 1.08, 1.76, 2.01], ["Mg", -2.7, 0.87, 0.54], ["F", 2.88, -0.02, -0.95], ["F", 1.05, -2.82, -1.0], ["Mg", 1.98, 0.82, -2.53], ["Mg", -0.39, 3.18, -0.97]], "0": [["F", -0.85, -1.21, 0.02], ["Mg", -1.08, 0.86, 1.56], ["Mg", -1.08, 0.86, -1.56], ["Mg", 1.38, -1.58, 0.0], ["F", -1.97, 1.71, 0.0], ["F", 0.36, 2.22, 1.52], ["F", 0.35, 2.22, -1.52], ["F", 2.23, -0.64, -1.53], ["F", 2.23, -0.64, 1.54], ["F", 0.48, -2.53, -1.56], ["F", -2.53, -0.51, -1.57], ["F", 0.49, -2.54, 1.57], ["F", -0.14, -0.12, -3.03], ["F", -2.54, -0.5, 1.59], ["F", -0.14, -0.13, 3.03], ["F", 2.66, 1.69, 0.01]], "-1": [["Mg", -1.77, -0.91, -0.01], ["F", -1.42, 1.41, -0.02], ["Mg", 0.44, 1.31, 1.47], ["Mg", 0.46, 1.3, -1.47], ["F", 2.01, 0.01, 1.59], ["F", 2.02, 0.01, -1.58], ["F", 1.36, 2.31, 0.01], ["F", -0.99, -1.97, 1.56], ["F", -0.97, -1.99, -1.57], ["F", 1.41, -2.38, 0.01], ["Mg", 2.78, -0.93, 0.01], ["F", -0.44, 0.43, 3.04], ["F", -0.43, 0.42, -3.05], ["F", -2.79, -0.1, 1.56], ["F", -2.78, -0.12, -1.57], ["F", -0.74, 2.92, 1.7]], "-2": [["Mg", 1.38, 1.28, 0.07], ["Mg", -0.84, -0.9, -1.44], ["Mg", -0.83, -0.89, 1.45], ["F", -1.83, -1.96, 0.05], ["F", 2.36, 0.49, -1.53], ["F", -2.36, 0.42, 1.61], ["F", 0.57, 2.34, 1.62], ["F", 2.39, 0.44, 1.62], ["F", 0.46, -2.46, -1.51], ["F", -2.54, 0.19, -1.47], ["F", 0.48, -2.43, 1.6], ["F", 0.9, 2.6, -1.32], ["F", 0.05, -0.05, 3.07], ["F", 0.23, -0.34, -3.09], ["F", -0.92, 1.7, -2.49], ["F", -1.8, 2.72, 0.03]]}}}, "notes": {"on all the methods": ["Charges from +2 to −2 were calculated, in a supercell of 78 atoms whose images lie 9.7 Å apart. There, at one mean-value k-point, away from Γ, VASP relaxed 95 defect structures with PBEsol, and then, with r²SCAN, the best at each charge that the defect held. A relaxation stops, often at its first step in the second functional, once it is predicted to gain under 4 meV more in the first or 8 meV in the second (16 after its first step), and that gain is counted. One that runs out of steps may have up to 50 meV left. The size correction (after Kumagai and Oba) uses a static permittivity of 4.6 to 5.4 by axis. Of the structures in PBEsol, 60 began from random places, at charges of +2, +1, 0, −1 and −2, and ten of these came to no usable end. Where PBEsol left other forms near the best there, the lowest few were relaxed in r²SCAN too. Last, nine in PBEsol began from the best structure of a nearby charge. That stage, with its finds carried to nearby charges, lowered the first supercell's own state by 0.16 eV at +1 and 0.54 eV at −2.", "With r²SCAN, VASP also ran the states that are stable or nearly so in a larger supercell, of 192 atoms whose images lie 13.1 Å apart, but not every run there finished and came to rest. So they all keep the first cell's energies.", "Only its likeliest places and some random ones were calculated, so a lower one may have been missed.", "A guest that takes a host atom's site, and leaves that atom between the others, can count as this defect too, but the search often misses such forms. The values aren't compared with those of the two as separate defects, which may cost less.", "At a charge of −2 it has in effect taken one F's site in the first supercell, so the atom without a site is the host's.", "Only the nearest neighbours are listed, so longer bonds may be left out.", "Every value leaves out spin–orbit coupling, which in r²SCAN hardly changes the host's gap.", "The host was relaxed with its symmetry kept. On a coarser k-mesh that both codes took, VASP's gap with the supercell's PAW files differs from our DFT code's in HSE06 by −0.035 eV (−0.4%), and in DD-RSH-CAM by −0.087 eV (−0.6%). The conduction-band bottom is set by our DFT code's gap, so depths below it from VASP's cells would change by as much against VASP's own.", "DD-RSH-CAM's share of exact exchange comes from the electronic permittivity in r²SCAN, and wasn't made self-consistent. Fitted to the screening in the random-phase approximation on r²SCAN's bands, its inverse range is 1.53 Å⁻¹.", "The search can still miss a lower structure. In 91 settled defects of a random sample, twelve further random starting structures at each charge that they held lowered the least energy at some Fermi level by over 0.1 eV in 11, in r²SCAN's first supercell. The median of those falls was 0.4 eV (17% of the gap), and the largest 1.9 eV. Counting unstable charges too, 27 of 424 states fell by over 0.1 eV. This record's values include no such further random structures.", "At a charge of +1, the stage with random starts replaced the search's earlier state, for a gain of under 0.5 eV. That earlier state didn't go on to any larger supercell or hybrid, where it could be the lower. ", "To scale any error here, 0.1 eV is 1.1% of this crystal's gap in HSE06. The tests and other runs of ours that the methods' notes cite mostly used earlier builds of the programs."], "on r²SCAN": ["Aligned by the mean electrostatic potential, HSE06's valence-band top lies 1.13 eV below r²SCAN's, and its conduction-band bottom 0.29 eV above r²SCAN's, whose gap is 8.05 eV with the supercell's settings. Unless it is said below, a deep level stays put while those edges move, so its depth changes by that edge's shift.", "At a charge of −2, it has 3 Mg at 1.89 Å, and one F atom has moved 3.2 Å away from it. At a charge of −1, with one unpaired electron and 76% of the atoms' spin on one O, it has 3 Mg at 1.99 to 2.02 Å and 1 F at 2.01 Å, and one F atom has moved 1.4 Å away from it. At a charge of 0, it has 1 F at 1.48 Å, and one F atom has moved 1.3 Å away from it. At a charge of +1, with one unpaired electron and 70% of the atoms' spin on one O, it has 1 F at 1.46 Å. At a charge of +2, with two unpaired electrons and 59% of the atoms' spin on one O, it has 2 F at 1.70 Å.", "From its element at 0 K, whatever else that would form, it costs 1.10 eV less.", "At a charge of 0 the defect can capture an electron from the conduction-band bottom, which frees 4.80 eV. The atoms then move, by 3.6 amu^½ Å in mass-weighted distance, and give 4.53 eV to phonons, so the emission peaks at 0.27 eV. Of that relaxation, 0.68 eV is the correction for the cell's size, mostly for the ions' polarisation beyond it. The motion and its forces are only those within the cell. The two states' parabolas cross 0.00 eV up, which is the classical barrier to capture without light. Any error in HSE06's gap passes into these energies. With the atoms held, the captured electron's level lies near its band as the supercell's own run has that, which needn't be at the edge from which these energies count. So it may be mixed with that band's states, which would weaken the forces, and the phonons' energy, the Huang–Rhys factor and any emission's width aren't settled. By these energies so much of what the capture frees goes to phonons that it would hardly give light, so its peak is only for information. In our tests of an earlier version of this method in GaN, emission peaks were 0.15 to 0.9 eV too low, or 4 to 26% of its gap.", "That near the valence-band top, and at so high a charge, (+2/+1) may not lie in the gap at all, given the error of the correction for the cell's size.", "O₂ is taken as no richer than at 1000 K and 1 bar, and all else is at 0 K. With the Fermi level less than 1.85 eV below the conduction-band bottom its energy is below zero, so it would form until it had pushed the Fermi level back.", "The size correction reaches 1.9 eV, so the energy at a charge of +2 is less sure. The level (+2/+1) lies inside r²SCAN's own valence band, and would leave the gap if it moved with that edge to HSE06's. By this method, the last hole at a charge of +2 is bound hardly more deeply, if at all, than one that traps itself in the perfect crystal, which gains 1.42 eV with its self-interaction avoided. So it may belong or pass to the host, and that charge may not be stable. HSE06 often makes so wide a gap too narrow, by a few tenths of an eV or, in the widest, by over 2 eV, so levels may lie further from one edge or both than is given, and one just inside the true gap may be missed. The edges' error also passes into the formation energies of charged states, and of those with a shallow or localised carrier.", "The chemical potentials rest on energies at 0 K in r²SCAN, by our DFT code, of the elements, the host and any competing phases, each relaxed within its symmetry and searched for lower magnetic states in small cells. Those phases were picked from lists of known and predicted crystals by earlier calculations and learned potentials' estimates, so one may have been missed. Unmeasured cells that seem to be only the host with a little of the guest weren't counted."], "on HSE06": ["Our DFT code then relaxed the perfect cell and seven of the defect's structures in HSE06, on the same lattice. The perfect cell's atoms hardly moved. The valence-band top and the gap of 9.47 eV are HSE06's by our DFT code for the crystal's own cell, whose atoms were relaxed likewise, but on a k-mesh and with its symmetry kept. That hardly changed the gap.", "At each structure's end our DFT code searched for a lower electronic state, with the net spin free. The atoms were held in that search, so it can miss a state that is lower only once they have moved. For the states that count it found none more than 0.03 eV lower.", "At a charge of +2 the defect was also relaxed from the structure and spin that it has in DD-RSH-CAM, which gave the state that counts, whose gain on relaxing is from there. At a charge of −1 the defect was also relaxed from the structure and spin that it has in DD-RSH-CAM, which gave no clearly lower state that it holds tightly.", "As the Fermi level rises through the gap, the defect's charge goes from +1 to 0, then −1, then −2. (+1/0) lies 1.55 eV above the valence-band top and 7.91 eV below the conduction-band bottom. (0/−1) lies 4.89 eV above the valence-band top and 4.58 eV below the conduction-band bottom. (−1/−2) lies 5.79 eV above the valence-band top and 3.68 eV below the conduction-band bottom.", "Counting from the valence-band top, the study from r²SCAN's energies, in the same gap, has (+2/+1) at 0.17 eV; (+1/0) at 1.61 eV; (0/−1) at 4.67 eV; (−1/−2) at 5.83 eV.", "At a charge of −2, it has 3 Mg at 1.88 Å, and one F atom has moved 3.2 Å away from it. At a charge of −1, with one unpaired electron and 78% of the atoms' spin on one O, it has 3 Mg at 2.00 to 2.04 Å and 1 F at 2.02 Å, and one F atom has moved 1.4 Å away from it. At a charge of 0, it has 1 F at 1.44 Å, and one F atom has moved 1.3 Å away from it. At a charge of +1, with one unpaired electron and 75% of the atoms' spin on one O, it has 1 F at 1.37 Å.", "The defect's own relaxation in HSE06 gained 1.05 eV at +2, 0.12 eV at +1, 0.03 eV at 0, 0.01 eV at −1 and 0.01 eV at −2.", "At a charge of −1 the defect can capture a hole from the valence-band top, which frees 4.89 eV. The atoms then move, by 3.6 amu^½ Å in mass-weighted distance, and give 3.77 eV to phonons, so the emission peaks at 1.12 eV. Of that relaxation, 0.65 eV is the correction for the cell's size, mostly for the ions' polarisation beyond it. The motion and its forces are only those within the cell. By the forces that set off that motion, the phonons' mean energy is 44 meV, and so the Huang–Rhys factor is 87. That makes the band 0.95 eV wide at half its height in the cold, and 1.15 eV at 300 K. The two states' parabolas cross 0.08 eV up, which is the classical barrier to capture without light. Any error in HSE06's gap passes into these energies. Stiff modes rule the phonons' mean energy, so the Huang–Rhys factor is a lower bound. By these energies so much of what the capture frees goes to phonons that it would hardly give light, so its peak and width are only for information. This hybrid's light, as it's calculated here, wasn't checked against measurement.", "HSE06 often makes so wide a gap too narrow, by a few tenths of an eV or, in the widest, by over 2 eV, so levels may lie further from one edge or both than is given, and one just inside the true gap may be missed."], "on DD-RSH-CAM": ["Our DFT code then relaxed the perfect cell and six of the defect's structures in DD-RSH-CAM, on the same lattice. The perfect cell's atoms moved by up to 0.01 Å, which gained 0.03 eV, and the defect's structures were given the same moves beforehand. The valence-band top and the gap of 14.21 eV are DD-RSH-CAM's by our DFT code for the crystal's own cell, whose atoms were relaxed likewise, but on a k-mesh and with its symmetry kept. That widened the gap by 0.01 eV. DD-RSH-CAM's share of exact exchange falls from 100% at short range to 51% at long range, which is the inverse of the crystal's electronic permittivity, and is half way between at 0.3 Å.", "At each structure's end our DFT code searched for a lower electronic state, with the net spin free. The atoms were held in that search, so it can miss a state that is lower only once they have moved. For the states that count it found none more than 0.03 eV lower.", "At a charge of −1 the defect was also relaxed from the structure and spin that it has in HSE06, which gave no clearly lower state that it holds tightly.", "As the Fermi level rises through the gap, the defect's charge goes from +2 to +1, then 0, then −1, then −2. (+2/+1) lies 1.86 eV above the valence-band top and 12.35 eV below the conduction-band bottom. (+1/0) lies 5.03 eV above the valence-band top and 9.19 eV below the conduction-band bottom. (0/−1) lies 7.92 eV above the valence-band top and 6.30 eV below the conduction-band bottom. (−1/−2) lies 9.54 eV above the valence-band top and 4.67 eV below the conduction-band bottom.", "Counting from the valence-band top, the study from r²SCAN's energies, in HSE06's gap of 9.5 eV, has (+2/+1) at 0.17 eV; (+1/0) at 1.61 eV; (0/−1) at 4.67 eV; (−1/−2) at 5.83 eV. That puts (+2/+1) 9.30 eV, (+1/0) 7.85 eV, (0/−1) 4.80 eV and (−1/−2) 3.63 eV below HSE06's conduction-band bottom.", "At a charge of −2, it has 3 Mg at 1.87 Å, and one F atom has moved 3.2 Å away from it. At a charge of −1, with one unpaired electron and 86% of the atoms' spin on one O, it has 3 Mg at 1.99 to 2.09 Å and 1 F at 2.03 Å, and one F atom has moved 1.4 Å away from it. At a charge of 0, it has 1 F at 1.38 Å, and one F atom has moved 1.2 Å away from it. At a charge of +1, with one unpaired electron and 85% of the atoms' spin on one O, it has 1 F at 1.32 Å. At a charge of +2, with two unpaired electrons and 80% of the atoms' spin on one O and one F, it has 4 F at 1.79 to 2.18 Å.", "The defect's own relaxation in DD-RSH-CAM gained 0.64 eV at +2, 0.44 eV at +1, 0.13 eV at 0, 0.16 eV at −1 and 0.07 eV at −2.", "At a charge of −1 the defect can capture a hole from the valence-band top, which frees 7.92 eV. The atoms then move, by 4.7 amu^½ Å in mass-weighted distance, and give 4.66 eV to phonons, so the emission peaks at 3.26 eV. Of that relaxation, 0.68 eV is the correction for the cell's size, mostly for the ions' polarisation beyond it. The motion and its forces are only those within the cell. By the forces that set off that motion, the phonons' mean energy is 45 meV, and so the Huang–Rhys factor is 103. That makes the band 1.08 eV wide at half its height in the cold, and 1.29 eV at 300 K. The two states' parabolas cross 0.57 eV up, which is the classical barrier to capture without light. Any error in DD-RSH-CAM's gap passes into these energies. Stiff modes rule the phonons' mean energy, so the Huang–Rhys factor is a lower bound. This hybrid's light, as it's calculated here, wasn't checked against measurement.", "In the study in r²SCAN, the last hole at a charge of +2 is bound hardly more deeply, if at all, than one that traps itself in the perfect crystal, which gains 1.42 eV with its self-interaction avoided. So it may belong or pass to the host, and that charge may not be stable. In our tests on seven alkali halides, DD-RSH-CAM's gap was within 0.45 eV of the measured one in five, and 0.8 and 1.3 eV too wide in the two fluorides. So this gap may be too wide, and levels may lie nearer one edge or both than is given.", "The search can miss holes that are trapped on separate anions, and the hybrid was given a further start for them only where its notes say so, on one choice of atoms. So a state with several holes may lie lower than any here, by some tenths of an eV or more, which would move or add levels on the valence band's side."]}, "run_times": ["HSE06 single point, with a search for lower states, in our DFT code, 2 runs (78 to 79 atoms): 202 to 225 s each on 8 vCPUs (AMD EPYC).", "HSE06 relaxation, with a search for lower states, in our DFT code, 9 runs (78 to 79 atoms): 119 to 4,722 s each on 8 vCPUs (AMD EPYC, Intel Xeon).", "HSE06 band edges of the host in our DFT code (6 atoms): 5 s on 16 vCPUs (AMD EPYC).", "HSE06 relaxation of the host's own cell in our DFT code (6 atoms): 10 s on 8 vCPUs (AMD EPYC).", "HSE06 band edges of the host in our DFT code (6 atoms): 11 s on 8 vCPUs (AMD EPYC).", "DD-RSH-CAM single point, with a search for lower states, in our DFT code, 2 runs (78 to 79 atoms): 546 to 712 s each on 8 vCPUs (AMD EPYC, Intel Xeon).", "DD-RSH-CAM relaxation, with a search for lower states, in our DFT code, 8 runs (78 to 79 atoms): 270 to 3,820 s each on 8 vCPUs (AMD EPYC, Intel Xeon).", "DD-RSH-CAM band edges of the host in our DFT code (6 atoms): 10 s on 16 vCPUs (AMD EPYC).", "DD-RSH-CAM relaxation of the host's own cell in our DFT code (6 atoms): 80 s on 8 vCPUs (Intel Xeon).", "DD-RSH-CAM band edges of the host in our DFT code (6 atoms): 14 s on 8 vCPUs (AMD EPYC).", "HSE06 single point of a reference in our DFT code (2 atoms): 10 s on 8 vCPUs (AMD EPYC).", "r²SCAN single point, with a search for lower states, in our DFT code, 6 runs (78 to 79 atoms): 30 to 162 s each on 8 vCPUs (AMD EPYC, Intel Xeon).", "r²SCAN single point of a reference in our DFT code (2 atoms): 12 s on 8 vCPUs (AMD EPYC).", "G₀W₀ of the host in our DFT code (6 atoms): 6 s on 16 vCPUs (AMD EPYC).", "G₀W₀ of a doped supercell in our DFT code, 2 runs (79 atoms): 75 to 86 s each on 16 vCPUs (AMD EPYC)."]}